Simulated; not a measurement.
{"material": "amorphous Si₄₂Ge₂₇Se₂₆Te₅", "nominal_atomic_percent": {"Ge": 27.0, "Se": 26.0, "Si": 42.0, "Te": 5.0}, "how_its_cells_were_made": "A learned potential (a NEP) cooled 6 melts of about 100 atoms (starting temperature 1200 K) at 0.7 K/ps, under 0.3 GPa, and another, PET-MAD, annealed them. VASP, in r²SCAN+rVV10 without spin, then relaxed each glass's atoms and volume at 0 K. The melts were cooled under a load, which was chosen to bring six trial glasses near their measured densities. So fast a quench leaves more disorder than a real glass has, and the composition may really crystallise or unmix.", "cell": "Number 1 of 6. One cell's values scatter about the glass's.", "atoms_in_the_cell": {"Ge": 27, "Se": 26, "Si": 42, "Te": 5}, "structure": {"method": "A learned potential's quench, last relaxed in r²SCAN+rVV10 by our DFT code.", "cubic_cell_side_angstrom": 13.545, "positions_angstrom": {"Ge": [[1.66, 8.45, 10.43], [9.21, 11.5, 12.0], [8.07, 9.59, 12.99], [5.64, 4.73, 12.68], [11.42, 7.83, 5.65], [0.86, 12.35, 0.47], [3.03, 6.13, 2.28], [11.74, 9.36, 12.7], [6.39, 11.4, 5.22], [2.94, 11.36, 12.76], [9.53, 5.28, 3.26], [12.14, 11.37, 9.12], [4.58, 9.62, 0.17], [1.35, 5.91, 6.65], [5.69, 6.64, 11.18], [1.35, 13.14, 2.76], [0.1, 11.46, 4.06], [0.31, 9.55, 8.67], [5.55, 2.71, 11.15], [0.18, 8.08, 6.64], [3.04, 2.4, 11.34], [4.01, 1.59, 2.0], [10.15, 13.48, 5.31], [3.76, 7.1, 9.7], [6.67, 10.63, 1.12], [13.2, 1.41, 2.61], [7.52, 1.46, 11.94]], "Se": [[2.11, 11.25, 8.49], [4.95, 8.6, 8.21], [1.07, 9.03, 0.97], [3.95, 4.95, 8.35], [9.76, 0.18, 9.19], [1.56, 0.57, 10.77], [10.98, 10.53, 7.05], [11.39, 5.38, 5.07], [2.43, 5.73, 12.22], [7.02, 3.24, 7.17], [9.17, 3.14, 11.4], [11.69, 0.53, 11.8], [7.71, 8.37, 3.38], [10.04, 2.22, 4.67], [10.27, 6.35, 12.15], [7.41, 5.39, 0.62], [9.23, 8.63, 9.84], [4.65, 13.02, 12.21], [9.19, 7.44, 6.52], [12.73, 5.62, 10.24], [4.07, 10.71, 5.36], [6.37, 0.27, 4.82], [7.26, 5.87, 9.52], [12.43, 2.79, 7.96], [6.23, 2.57, 2.0], [2.48, 2.0, 7.44]], "Si": [[0.65, 5.77, 2.58], [8.04, 12.99, 10.61], [3.63, 4.76, 0.43], [11.36, 8.66, 3.34], [13.01, 4.59, 0.8], [2.93, 10.48, 10.49], [8.71, 13.19, 7.25], [0.13, 5.0, 4.73], [7.67, 10.67, 3.29], [0.25, 0.69, 12.67], [6.46, 11.83, 9.27], [0.47, 2.48, 0.63], [0.32, 4.58, 8.5], [3.25, 8.45, 1.74], [1.01, 9.2, 4.63], [12.24, 11.24, 0.59], [10.65, 12.78, 13.39], [2.74, 2.64, 0.25], [0.59, 2.74, 4.37], [9.87, 8.08, 0.05], [9.62, 12.13, 3.29], [2.28, 3.48, 9.24], [5.94, 12.75, 0.54], [6.79, 0.94, 6.99], [6.06, 3.99, 9.13], [13.53, 7.98, 2.84], [10.77, 4.13, 1.49], [9.5, 0.29, 1.6], [7.59, 11.13, 7.33], [6.06, 8.87, 11.89], [9.32, 4.53, 13.21], [3.31, 8.97, 4.08], [10.85, 1.99, 2.51], [7.37, 0.99, 0.77], [5.18, 10.02, 10.03], [10.71, 10.21, 10.69], [0.22, 8.1, 12.42], [11.61, 10.92, 2.87], [9.14, 9.38, 7.69], [9.63, 7.54, 2.33], [0.1, 5.78, 12.41], [0.35, 1.84, 6.5]], "Te": [[4.91, 0.1, 8.47], [3.15, 2.77, 4.17], [4.21, 6.62, 4.55], [4.26, 12.61, 2.41], [12.81, 13.0, 6.18]]}}, "density": {"method": "The volume that VASP's r²SCAN+rVV10 gave after the learned potential's quench.", "known_error": "It was about 4% under the measured density in 32 chalcogenide glasses and films.", "g_per_cm3": 3.9}, "thermal_conductivity": {"method": "Calculated by the harmonic theory of Allen and Feldman, in r²SCAN+rVV10 without spin, by our plane-wave PAW DFT code. That relaxed the cell's atoms again at its volume, to 0.003 eV/Å, and found its force constants by perturbation theory, at 300 eV and Γ. They were interpolated to 4×4×4 wavevectors, with the long-ranged forces of the Born charges. A mode's diffusivity sums its couplings to the others by the heat flux, and we gave that sum's delta function a Gaussian's standard deviation of 0.64 meV, which is four spacings of the lower half of the modes. The modes have Bose–Einstein statistics, and the structure is frozen at every temperature. Anharmonicity, the long free paths of sound waves, any electrons' heat and a film's interfaces are left out.", "known_error": "It usually reads low, and it failed its check on changes. For about 35 chalcogenide glasses and films at room temperature, it gave a median of about 0.75 of the measured value, and 0.6 to 1.15 for eight in ten. Most bulk selenides read about 0.7, as did Ge₂Sb₂Te₅, the best-measured film, while one laboratory's films and two Te-rich glasses mostly read high. It followed the changes among bulk Ge–Ga–Se glasses, but among like tellurides it did worse than assuming none. Other temperatures are unchecked, and many such glasses soften or crystallise below 600 K.", "at_300_k_w_per_m_k": 0.248, "along_x_y_and_z_at_300_k_w_per_m_k": [0.238, 0.267, 0.238], "by_temperature_w_per_m_k": {"100 K": 0.202, "150 K": 0.226, "200 K": 0.238, "250 K": 0.244, "300 K": 0.248, "400 K": 0.252, "500 K": 0.254, "600 K": 0.255}}, "dielectric_response": {"method": "Perturbation theory in r²SCAN+rVV10 by our DFT code, on one shifted k-point, with the ions' part from the harmonic modes at Γ. One soft mode can dominate that part in a cell.", "known_error": "These weren't checked against measurements, and defect levels in a quenched cell's gap can inflate them. In 99 chalcogenide cells the electronic constant was a median 6% above that of a method in VASP, and the static one 9%. In this cell, the program warned that the k-points may be too few for this response.", "electronic_dielectric_constant": 11.9, "static_dielectric_constant": 14.5, "mean_born_charges_e": {"Ge": 0.73, "Se": -1.77, "Si": 0.75, "Te": -1.06}}, "run_times": ["r²SCAN+rVV10 relaxation, perturbation theory with a field and Allen–Feldman sums in our DFT code (100 atoms): 652 s on 16 vCPUs (AMD EPYC)."]}